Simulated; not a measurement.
{"material": "amorphous SiO₂/largely crystalline HfO₂ with an oxide layer of 75% Ca and 25% Ra", "family": "dipole layers between amorphous silica and largely crystalline hafnia", "design": {"dopant": "Ca", "codopant": "Ra", "share": 25}, "added_cations_1e14_per_cm2": {"Ca": 5.44, "Ra": 1.81}, "method": "Learned potentials made this structure. NEP89 quenched the two films, and PET-MAD relaxed them, and then, with every mass set to 25 u, melted the middle of the stack at 5000 K, held it at 3200 K for 4.5 ps, cooled it to 1400 K in 9 ps and then to 100 K, and relaxed it. r²SCAN at 500 eV (PAW, Γ point, dipole correction) then relaxed it for up to 12 steps, towards 0.12 eV/Å. Atoms tagged 0 stayed where the potentials put them, and those tagged 2 moved as one body. The undoped stacks' and crystalline oxides' values were calculated beforehand in the DFT code, with the same PAW files. A threshold shift is the vacuum step of a blank, which is the same stack with a layer of HfO₂, less this stack's.", "check_against_measurements": "This method missed its check: for six elements, differences between mean shifts were 0.32 V off, where 0.25 was allowed and predicting no change gives 0.44. That supports a large change's direction, and not its size. The other quantities are unchecked. No measured shift was compared for Ca. No measured shift was compared for Ra.", "limits": "There is no silicon channel, gate metal or fixed charge, and the layer was put at the interface by hand. The potentials have no explicit long-range electrostatics. PET-MAD's energies favour large dipoles more than r²SCAN's do, so it probably exaggerates differences between layers. The slab's free faces can set its gap. The melt's height is fixed by an assumed volume for each oxide, which the added thickness mostly repeats.", "note": "This is one small glass. Its step scatters from glass to glass by 0.6 to 1.2 V, depending on the layer, so only the mean of many is a prediction. A state's shares are as the DFT code divides it among the atoms, and another division would give other shares.", "zero_of_the_shifts": "The blank only adds HfO₂ to HfO₂, which should shift nothing, yet its vacuum step lies 0.26 ± 0.05 V from that of the stack with no layer, for an unknown cause. So the zero of these shifts is unsure by about that much, and those from the blank were mostly more negative than the measured ones.", "threshold_shift_of_all_cells_V": {"mean": -1.107, "standard_error": 0.083, "cells": 127, "mean_from_the_stack_with_no_layer": -0.846}, "r2SCAN": {"vacuum_step_hafnia_less_silica_eV": -0.463, "slab_gap_eV": 4.146, "highest_filled_state_shares": {"O": 0.96, "Si": 0.0, "Hf": 0.04, "Ca": 0.0, "Ra": 0.0}, "lowest_empty_state_shares": {"O": 0.66, "Si": 0.2, "Hf": 0.01, "Ca": 0.11, "Ra": 0.01}, "threshold_shift_V": -1.362, "largest_force_left_eV_per_angstrom": 0.084, "dopants": {"Ca": {"effective_coordination_number": 4.68, "oxygen_bond_angstrom": 2.352, "share_of_its_oxygens_on_Si": 0.88, "share_of_its_oxygens_on_Hf": 0.21}, "Ra": {"effective_coordination_number": 6.24, "oxygen_bond_angstrom": 2.903, "share_of_its_oxygens_on_Si": 0.4, "share_of_its_oxygens_on_Hf": 0.73}}, "Si_O_Si_bridges": 40, "oxygens_on_one_Si": 16, "O_O_bonds": 0}, "structure_from_the_learned_potentials": {"cell_angstrom": [10.5, 10.5, 29.0], "elements": "O Si O O O O O O Si Si O O O Si O O O Si O O Si O O O Si Si O Si Si Si Si O O O O O O Si Si O Si O Si O O O O O Si Si O O O Si O O O Si O O Si O Si O O Si Si O O O O O Hf O O O Hf O O O O O O O O O Hf O Hf O O O O O O O Hf O O O O O Hf O Hf O O O Hf O Hf Hf Hf O O O Hf O Hf Hf O O O Hf Hf O Hf O Hf O O Hf O O O Hf O Hf Hf Hf O Hf O O O Ca Ra O O O O O O Ca Ca Ca Ca O Ra Ca", "tags": "1100001100011111010100011011000110001000100101011100010010010101011010002121112222112222121221221112211112122222121211112112212221221111121221111111111111111111", "positions_angstrom": [[8.296, 8.724, 12.936], [0.664, 1.335, 9.36], [7.84, 9.416, 5.693], [8.157, 5.403, 7.482], [1.144, 0.239, 5.94], [3.814, 4.537, 5.68], [7.138, 8.867, 10.257], [6.836, 0.873, 9.727], [5.002, 1.686, 6.216], [2.759, 5.348, 6.643], [5.724, 2.92, 5.47], [2.976, 9.785, 12.249], [4.782, 7.856, 11.947], [4.564, 9.439, 11.798], [7.033, 4.654, 11.648], [1.033, 10.011, 16.44], [7.448, 3.324, 8.991], [9.726, 7.946, 13.056], [1.737, 1.59, 8.062], [5.473, 10.378, 12.745], [8.158, 5.497, 5.855], [0.932, 2.723, 5.742], [3.029, 6.828, 6.062], [9.268, 5.294, 9.75], [10.158, 6.618, 10.418], [9.995, 9.21, 8.746], [9.824, 8.233, 10.029], [10.353, 1.806, 13.636], [6.322, 9.556, 6.259], [4.019, 7.942, 6.677], [8.679, 4.283, 8.533], [5.176, 5.629, 10.08], [1.189, 6.342, 10.418], [1.177, 5.092, 6.542], [6.14, 9.698, 7.877], [0.122, 8.522, 5.697], [0.004, 3.375, 13.368], [4.744, 5.787, 8.539], [5.435, 4.437, 5.924], [9.903, 0.354, 8.795], [5.593, 4.325, 11.094], [5.652, 0.36, 5.599], [0.051, 3.935, 6.32], [3.683, 3.287, 14.584], [9.838, 3.474, 7.714], [5.302, 2.973, 10.236], [8.956, 8.503, 7.733], [1.276, 0.25, 10.494], [1.429, 10.228, 12.026], [6.226, 2.254, 9.112], [4.578, 7.365, 8.114], [5.369, 8.294, 5.845], [9.338, 4.465, 5.366], [10.179, 0.326, 16.267], [8.583, 6.984, 5.455], [2.973, 9.179, 6.587], [10.475, 2.503, 10.172], [1.333, 9.26, 6.544], [5.412, 1.902, 7.761], [5.361, 5.137, 14.636], [9.041, 8.372, 6.111], [4.696, 9.869, 10.196], [1.845, 1.586, 6.442], [9.481, 6.659, 11.933], [5.596, 4.886, 7.486], [4.035, 4.695, 13.802], [6.159, 9.845, 9.48], [3.397, 1.702, 6.033], [0.367, 9.035, 12.409], [3.217, 5.222, 8.226], [0.969, 8.95, 8.1], [6.674, 5.241, 5.225], [6.512, 7.813, 23.348], [1.285, 2.197, 19.528], [10.468, 6.075, 23.722], [1.762, 7.5, 18.945], [8.001, 9.624, 17.855], [4.93, 2.517, 17.723], [2.41, 9.571, 23.769], [5.215, 9.562, 23.718], [2.729, 4.315, 21.945], [0.009, 4.326, 21.758], [2.338, 7.087, 16.292], [3.895, 2.513, 20.15], [2.411, 6.065, 23.763], [7.985, 0.816, 21.957], [6.511, 0.814, 23.345], [7.657, 9.567, 23.775], [0.192, 4.192, 19.519], [0.016, 0.818, 21.761], [4.199, 8.002, 17.865], [10.461, 2.578, 23.712], [2.734, 0.816, 21.954], [3.935, 9.972, 15.508], [5.266, 7.808, 21.76], [7.987, 7.82, 21.964], [2.74, 9.044, 16.712], [7.276, 3.641, 16.471], [4.034, 9.631, 20.175], [5.258, 4.312, 21.752], [2.405, 2.57, 23.764], [9.615, 0.917, 17.744], [2.856, 0.802, 19.626], [3.445, 0.226, 17.856], [5.33, 3.552, 16.004], [0.017, 7.832, 21.769], [9.535, 4.075, 17.909], [7.981, 4.322, 21.952], [3.849, 6.065, 22.235], [7.652, 2.567, 23.763], [9.099, 6.07, 22.248], [1.261, 4.319, 23.342], [5.266, 0.539, 16.95], [5.264, 0.809, 21.757], [9.163, 9.629, 20.046], [5.214, 6.058, 23.714], [2.966, 6.248, 17.977], [1.277, 10.012, 19.606], [10.499, 7.943, 19.572], [7.964, 2.798, 18.173], [5.21, 2.566, 23.711], [6.847, 4.051, 19.194], [6.841, 8.266, 18.924], [1.267, 7.82, 23.352], [1.262, 0.819, 23.346], [4.257, 6.048, 19.885], [3.85, 9.566, 22.24], [7.657, 6.064, 23.773], [9.094, 2.571, 22.238], [4.621, 4.994, 17.466], [10.467, 9.578, 23.732], [3.845, 2.566, 22.234], [10.097, 7.262, 14.415], [4.406, 4.404, 12.196], [6.492, 9.486, 16.537], [5.067, 8.01, 19.643], [9.188, 2.583, 20.038], [6.507, 4.315, 23.34], [10.292, 0.832, 19.69], [9.103, 9.571, 22.252], [2.735, 7.818, 21.957], [4.913, 4.022, 19.309], [1.77, 4.736, 18.466], [9.792, 6.05, 19.997], [10.367, 1.587, 15.266], [9.198, 3.679, 11.604], [0.771, 5.152, 15.202], [5.671, 1.589, 15.317], [8.883, 9.955, 15.897], [7.024, 0.926, 18.202], [2.781, 5.668, 13.644], [9.0, 1.24, 12.934], [1.212, 0.956, 13.094], [7.212, 10.288, 14.348], [3.816, 1.036, 13.914], [8.59, 10.326, 11.245], [3.041, 6.436, 11.55], [9.409, 8.094, 17.908], [7.656, 6.249, 17.157], [6.943, 7.147, 11.716]]}, "structure_after_r2SCAN": {"cell_angstrom": [10.5, 10.5, 29.0], "elements": "O Si O O O O O O Si Si O O O Si O O O Si O O Si O O O Si Si O Si Si Si Si O O O O O O Si Si O Si O Si O O O O O Si Si O O O Si O O O Si O O Si O Si O O Si Si O O O O O Hf O O O Hf O O O O O O O O O Hf O Hf O O O O O O O Hf O O O O O Hf O Hf O O O Hf O Hf Hf Hf O O O Hf O Hf Hf O O O Hf Hf O Hf O Hf O O Hf O O O Hf O Hf Hf Hf O Hf O O O Ca Ra O O O O O O Ca Ca Ca Ca O Ra Ca", "tags": "1100001100011111010100011011000110001000100101011100010010010101011010002121112222112222121221221112211112122222121211112112212221221111121221111111111111111111", "positions_angstrom": [[8.264, 8.8, 12.934], [0.659, 1.332, 9.364], [7.84, 9.416, 5.693], [8.157, 5.403, 7.482], [1.144, 0.239, 5.94], [3.814, 4.537, 5.68], [7.156, 8.898, 10.254], [6.836, 0.89, 9.724], [5.002, 1.686, 6.216], [2.759, 5.348, 6.643], [5.724, 2.92, 5.47], [2.964, 9.754, 12.211], [4.833, 7.93, 11.933], [4.57, 9.505, 11.786], [7.024, 4.664, 11.621], [1.163, 10.268, 16.288], [7.448, 3.324, 8.991], [9.661, 7.972, 13.106], [1.737, 1.59, 8.062], [5.452, 10.514, 12.678], [8.158, 5.497, 5.855], [0.932, 2.723, 5.742], [3.029, 6.828, 6.062], [9.252, 5.314, 9.746], [10.13, 6.643, 10.436], [9.995, 9.21, 8.746], [9.819, 8.265, 10.04], [10.461, 1.954, 13.534], [6.322, 9.556, 6.259], [4.019, 7.942, 6.677], [8.679, 4.283, 8.533], [5.186, 5.653, 10.067], [1.16, 6.371, 10.423], [1.177, 5.092, 6.542], [6.14, 9.698, 7.877], [0.122, 8.522, 5.697], [0.156, 3.497, 13.186], [4.744, 5.787, 8.539], [5.435, 4.437, 5.924], [9.903, 0.354, 8.795], [5.577, 4.346, 11.081], [5.652, 0.36, 5.599], [0.051, 3.935, 6.32], [3.707, 3.526, 14.625], [9.838, 3.474, 7.714], [5.278, 2.996, 10.211], [8.956, 8.503, 7.733], [1.224, 0.229, 10.509], [1.424, 10.224, 12.049], [6.218, 2.266, 9.114], [4.578, 7.365, 8.114], [5.369, 8.294, 5.845], [9.338, 4.465, 5.366], [10.314, 0.598, 16.164], [8.583, 6.984, 5.455], [2.973, 9.179, 6.587], [10.464, 2.516, 10.137], [1.333, 9.26, 6.544], [5.412, 1.902, 7.761], [5.473, 5.323, 14.461], [9.041, 8.372, 6.111], [4.691, 9.896, 10.166], [1.845, 1.586, 6.442], [9.44, 6.719, 11.938], [5.596, 4.886, 7.486], [4.081, 4.868, 13.752], [6.164, 9.863, 9.481], [3.397, 1.702, 6.033], [0.351, 9.049, 12.49], [3.217, 5.222, 8.226], [0.969, 8.95, 8.1], [6.674, 5.241, 5.225], [6.727, 8.153, 23.225], [1.473, 2.539, 19.378], [10.683, 6.414, 23.598], [1.928, 7.937, 18.622], [8.153, 9.91, 17.789], [5.085, 2.783, 17.629], [2.625, 9.91, 23.645], [5.43, 9.902, 23.594], [2.944, 4.655, 21.821], [0.224, 4.666, 21.635], [2.577, 7.323, 16.115], [4.086, 2.85, 20.036], [2.626, 6.404, 23.639], [8.199, 1.156, 21.834], [6.725, 1.153, 23.221], [7.871, 9.907, 23.651], [0.36, 4.523, 19.368], [0.23, 1.157, 21.638], [4.38, 8.317, 17.756], [10.675, 2.918, 23.589], [2.949, 1.155, 21.83], [4.075, 10.203, 15.434], [5.48, 8.147, 21.636], [8.202, 8.16, 21.84], [2.856, 9.276, 16.632], [7.429, 3.91, 16.329], [4.252, 9.966, 20.047], [5.473, 4.652, 21.629], [2.619, 2.909, 23.64], [9.808, 1.219, 17.629], [3.049, 1.134, 19.509], [3.569, 0.521, 17.738], [5.479, 3.801, 15.923], [0.232, 8.171, 21.645], [9.731, 4.38, 17.735], [8.196, 4.661, 21.828], [4.064, 6.404, 22.112], [7.866, 2.906, 23.64], [9.314, 6.41, 22.124], [1.476, 4.659, 23.218], [5.402, 0.794, 16.869], [5.479, 1.149, 21.634], [9.351, 9.966, 19.92], [5.428, 6.398, 23.59], [3.174, 6.55, 17.82], [1.471, 10.352, 19.539], [10.697, 8.288, 19.42], [8.145, 3.114, 18.037], [5.424, 2.905, 23.587], [7.031, 4.321, 19.088], [7.026, 8.549, 18.828], [1.482, 8.16, 23.228], [1.476, 1.159, 23.223], [4.424, 6.368, 19.768], [4.065, 9.906, 22.117], [7.871, 6.403, 23.649], [9.309, 2.91, 22.115], [4.814, 5.277, 17.346], [10.681, 9.918, 23.609], [4.06, 2.906, 22.11], [9.865, 7.219, 14.473], [4.382, 4.425, 12.16], [6.635, 9.74, 16.457], [5.254, 8.317, 19.522], [9.381, 2.92, 19.903], [6.722, 4.654, 23.217], [10.49, 1.17, 19.57], [9.318, 9.91, 22.129], [2.95, 8.158, 21.833], [5.114, 4.347, 19.206], [1.925, 5.084, 18.301], [10.05, 6.387, 19.868], [10.498, 1.872, 15.168], [9.184, 3.697, 11.594], [0.919, 5.126, 15.254], [5.781, 1.826, 15.21], [9.003, 10.261, 15.779], [7.197, 1.234, 18.064], [2.855, 5.862, 13.575], [9.089, 1.378, 12.859], [1.269, 1.0, 13.06], [7.253, 10.492, 14.312], [3.875, 1.247, 13.881], [8.631, 10.361, 11.243], [3.032, 6.561, 11.517], [9.589, 8.434, 17.79], [7.902, 6.62, 16.678], [6.935, 7.175, 11.735]]}, "run_times": ["melt and quench of 2 cells with the learned potential PET-MAD, 64 runs (160 atoms): 3,443 to 6,582 s each on 4 vCPUs (AMD EPYC, Intel Xeon).", "r²SCAN relaxation, 127 runs (160 atoms): 231 to 2,718 s each on 16 vCPUs (AMD EPYC, Intel Xeon).", "HSE06 single point, 4 runs (160 atoms): 812 to 946 s each on 16 vCPUs (Intel Xeon)."]}